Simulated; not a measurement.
{"material": "amorphous Si₆₇La₂₀Zr₁₃ oxide", "nominal_atomic_percent": {"La": 6.9, "O": 65.52, "Si": 23.1, "Zr": 4.48}, "how_its_cells_were_made": "The learned potential PET-MAD-S 1.6 cooled 6 melts of about 100 atoms (starting temperature 3800 to 4200 K) at 84 to 93 K/ps, with its pressure corrected to DFT's, to 45% of their starting temperature, and then to 300 K in a few ps. VASP, in r²SCAN+rVV10 without spin, then relaxed each glass's atoms and volume at 0 K. Springs kept the hot anions from pairing. So fast a quench leaves more disorder than a real glass has, and the composition may really crystallise or unmix.", "cell": "Number 4 of 6. One cell's values scatter about the glass's.", "atoms_in_the_cell": {"La": 8, "O": 66, "Si": 23, "Zr": 4}, "structure": {"method": "A learned potential's quench, last relaxed in r²SCAN+rVV10 by our DFT code.", "cubic_cell_side_angstrom": 11.075, "positions_angstrom": {"La": [[3.85, 6.61, 6.82], [10.96, 6.25, 1.19], [7.24, 10.65, 10.52], [2.64, 10.9, 2.71], [0.29, 5.33, 5.59], [3.27, 4.24, 1.67], [7.7, 5.46, 6.53], [2.26, 10.46, 6.65]], "O": [[9.4, 8.91, 3.09], [4.63, 9.18, 2.95], [4.53, 2.29, 8.13], [10.98, 7.93, 5.01], [3.43, 3.26, 3.85], [7.77, 2.07, 1.37], [2.88, 0.04, 0.3], [10.19, 2.13, 9.29], [1.8, 1.99, 2.16], [1.74, 2.45, 9.01], [7.16, 6.93, 2.59], [6.59, 10.45, 1.72], [2.17, 9.25, 4.54], [9.66, 5.98, 3.33], [0.18, 4.96, 9.78], [6.1, 8.67, 9.32], [0.87, 3.09, 4.34], [6.86, 9.47, 4.23], [4.29, 6.91, 1.26], [9.12, 9.63, 9.57], [5.24, 4.53, 6.18], [5.3, 0.4, 3.96], [2.73, 3.26, 6.27], [10.8, 7.48, 9.61], [4.03, 8.72, 7.63], [9.61, 1.47, 5.81], [8.44, 3.14, 7.58], [1.4, 6.07, 7.88], [6.23, 6.41, 7.94], [7.64, 1.69, 9.71], [7.16, 0.61, 5.88], [2.82, 8.56, 10.71], [8.32, 7.75, 5.39], [2.15, 6.67, 5.05], [4.74, 10.8, 6.53], [8.51, 4.22, 9.88], [5.73, 7.32, 5.18], [10.16, 2.31, 2.43], [3.39, 3.31, 10.68], [0.0, 3.15, 7.13], [9.33, 11.04, 1.36], [2.44, 0.96, 4.89], [10.22, 8.65, 0.7], [4.45, 6.69, 9.75], [3.66, 4.62, 8.06], [6.62, 9.17, 6.93], [7.04, 6.39, 10.47], [4.59, 5.44, 3.47], [0.83, 4.34, 2.05], [2.32, 5.93, 11.02], [7.29, 4.67, 3.84], [5.42, 1.44, 0.12], [5.44, 2.89, 2.32], [9.9, 5.98, 7.51], [0.57, 0.58, 7.53], [5.11, 2.26, 5.68], [8.46, 5.14, 1.26], [9.36, 4.12, 5.43], [2.82, 10.78, 8.96], [5.4, 10.93, 8.98], [1.22, 7.4, 2.68], [0.69, 9.9, 10.11], [0.51, 10.27, 2.43], [9.36, 10.08, 5.4], [8.37, 0.81, 3.63], [6.3, 3.98, 0.22]], "Si": [[2.28, 10.06, 10.31], [10.19, 9.75, 1.93], [5.91, 10.2, 3.1], [1.43, 7.88, 4.19], [8.68, 2.73, 9.2], [8.17, 5.65, 2.85], [6.25, 2.52, 0.96], [6.81, 8.48, 5.51], [3.46, 7.11, 10.97], [6.01, 7.06, 9.39], [5.56, 0.71, 5.57], [9.61, 2.92, 6.45], [0.39, 1.96, 8.28], [2.38, 2.56, 4.84], [10.42, 8.99, 10.14], [8.92, 1.3, 2.2], [0.59, 2.87, 2.68], [8.59, 0.41, 5.18], [11.03, 6.14, 8.67], [9.54, 8.64, 4.67], [7.56, 4.94, 10.98], [4.24, 3.41, 7.0], [5.35, 9.66, 7.93]], "Zr": [[2.21, 4.4, 9.43], [5.29, 7.23, 3.0], [3.96, 1.34, 9.77], [5.44, 3.76, 4.15]]}}, "density": {"method": "The volume that VASP's r²SCAN+rVV10 gave after the learned potential's quench.", "known_error": "It was 4% from the measured density (root mean square) in 45 oxide glasses and dense films.", "g_per_cm3": 3.88}, "thermal_conductivity": {"method": "Calculated by the harmonic theory of Allen and Feldman, in r²SCAN+rVV10 without spin, by our plane-wave PAW DFT code. That relaxed the cell's atoms again at its volume, to 0.003 eV/Å, and found its force constants by perturbation theory, at 500 eV and Γ. They were interpolated to 4×4×4 wavevectors, with the long-ranged forces of the Born charges. A mode's diffusivity sums its couplings to the others by the heat flux, and we gave that sum's delta function a Gaussian's standard deviation of 1.3 meV, which is four spacings of the lower half of the modes. The modes have Bose–Einstein statistics, and the structure is frozen at every temperature. Anharmonicity, the long free paths of sound waves, any electrons' heat and a film's interfaces are left out.", "known_error": "It usually reads low, and it failed its check on films. For about 55 bulk oxide glasses at room temperature, it gave a median 0.8 of the measured value, and 0.65 to 1.1 for eight in ten. About a quarter of those were measured as diffusivities, which we multiplied by our own heat capacities. For 19 oxide and nitride films the median was 0.8 too, but that range was 0.5 to 1.6, and it predicted the changes between one laboratory's films no better than assuming none. In–Zn and In–Ga–Zn oxides read 0.45 to 0.75, and no oxide of Hf or Zr could be checked. Other temperatures are nearly unchecked, and the cold values can be much lower still, as Si₃N₄'s was at 100 K.", "at_300_k_w_per_m_k": 0.7, "along_x_y_and_z_at_300_k_w_per_m_k": [0.69, 0.728, 0.682], "by_temperature_w_per_m_k": {"100 K": 0.364, "150 K": 0.494, "200 K": 0.585, "250 K": 0.65, "300 K": 0.7, "400 K": 0.768, "500 K": 0.81, "600 K": 0.838}}, "dielectric_response": {"method": "Perturbation theory in r²SCAN+rVV10 by our DFT code, on a shifted 2×2×2 mesh, with the ions' part from the harmonic modes at Γ. One soft mode can dominate that part in a cell.", "known_error": "These weren't themselves checked against measurements. In 356 oxide cells both constants were a median 2% above those of a method in VASP, whose static constant erred by about 25% against measured oxides. That one was 1.6 to 1.8 times too high for five of nine films with much La or Zr, and only 0.4 to 0.6 of the four highest measured constants, those of Nb₂O₅, SrTa₂O₆, LaLuO₃ and a bismuth borate.", "electronic_dielectric_constant": 3.02, "static_dielectric_constant": 10.7, "mean_born_charges_e": {"La": 4.04, "O": -1.96, "Si": 3.4, "Zr": 4.71}}, "run_times": ["r²SCAN+rVV10 relaxation, perturbation theory with a field and Allen–Feldman sums in our DFT code (101 atoms): 511 s on 16 vCPUs (AMD EPYC)."]}